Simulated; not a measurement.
{"series": "Fluorite oxides with 2 Sc on cation sites, 1 anion vacancy and 2 uncompensated anion vacancies, in a cell of 32 formula units, stress-free", "what_changes": "the host", "about": "These values are gathered from the members' own records, and the series may have further members that aren't given here. A pair of members is compared in the methods that have both. The methods disagree on it if two put it in opposite orders, each by more than any stated margin, and it's otherwise too close to tell if one is within that margin. Signs are counted likewise. A percentage is null where the mean size is within the margin. Agreement between methods doesn't show that they're right.", "quantities": [{"quantity": "the monoclinic (P2₁/c) phase's energy over the polar phase's, in meV per formula unit", "methods_and_checks": ["DFT, from structures that the learned potential PET-MAD proposed. Each semilocal functional has its own relaxations, and any other method is a single point on those of r²SCAN+rVV10. The nearest checks against measurements follow, for r²SCAN+rVV10. The tetragonal phase's energy over the monoclinic's at 0 K, against the heats of that change in hot HfO2 and ZrO2: 28% too high on 2 values (mark 30%); the change is 98% off. This missed our marks. Whether the dopants with which one lab found a high remanent polarisation (Y, La, Sr, Ba, Nd, Sm and Er) favour polar over monoclinic HfO2, at 6.25%, more than those with a low one (Al, Ga, In, Mg, Co and Ni): 42 of 42 pairs go the right way. This met our marks. The order within either group wasn't tested. Which way HfO2's phases move with more Y, Sr, Ba, Mg or Ce, against experiment: 5 of 6 go the right way. This met our marks. The wrong one is Mg's."], "members": [{"member": "Hf0.5Zr0.5O2", "r²SCAN+rVV10": -25.3, "r²SCAN": -40.9, "PBEsol": -41.6, "LDA": -30.1, "HSE06": -51.4}, {"member": "HfO2", "r²SCAN+rVV10": -33.6, "r²SCAN": -49.3, "PBEsol": -47.6, "LDA": -37.6, "HSE06": -57.6}, {"member": "ZrO2", "r²SCAN+rVV10": -26.7, "r²SCAN": -42.0, "PBEsol": -42.1, "LDA": -30.6, "HSE06": -54.0}], "agreement": {"margin": 2.0, "all methods": {"on_each_member's_sign": {"agree": 3, "disagree": 0}, "on_each_pair's_order": {"agree": 2, "disagree": 0, "too_close_to_tell": 1}}, "r²SCAN against r²SCAN+rVV10": {"on_each_member's_sign": {"agree": 3, "disagree": 0}, "on_each_pair's_order": {"agree": 2, "disagree": 0, "too_close_to_tell": 1}, "mean_difference": -15.5, "mean_absolute_difference_as_percent_of_the_mean_size": 54.4, "mean_absolute_difference_in_changes_between_members_as_percent_of_their_mean_size": 4.8}, "PBEsol against r²SCAN+rVV10": {"on_each_member's_sign": {"agree": 3, "disagree": 0}, "on_each_pair's_order": {"agree": 2, "disagree": 0, "too_close_to_tell": 1}, "mean_difference": -15.2, "mean_absolute_difference_as_percent_of_the_mean_size": 53.4, "mean_absolute_difference_in_changes_between_members_as_percent_of_their_mean_size": 27.7}, "LDA against r²SCAN+rVV10": {"on_each_member's_sign": {"agree": 3, "disagree": 0}, "on_each_pair's_order": {"agree": 2, "disagree": 0, "too_close_to_tell": 1}, "mean_difference": -4.23, "mean_absolute_difference_as_percent_of_the_mean_size": 14.8, "mean_absolute_difference_in_changes_between_members_as_percent_of_their_mean_size": 10.8}, "HSE06 against r²SCAN+rVV10": {"on_each_member's_sign": {"agree": 3, "disagree": 0}, "on_each_pair's_order": {"agree": 2, "disagree": 0, "too_close_to_tell": 1}, "mean_difference": -25.8, "mean_absolute_difference_as_percent_of_the_mean_size": 90.4, "mean_absolute_difference_in_changes_between_members_as_percent_of_their_mean_size": 39.8}}}, {"quantity": "the tetragonal (P4₂/nmc) phase's energy over the polar phase's, in meV per formula unit", "methods_and_checks": ["DFT, from structures that the learned potential PET-MAD proposed. Each semilocal functional has its own relaxations, and any other method is a single point on those of r²SCAN+rVV10. The nearest checks against measurements follow, for r²SCAN+rVV10. The tetragonal phase's energy over the monoclinic's at 0 K, against the heats of that change in hot HfO2 and ZrO2: 28% too high on 2 values (mark 30%); the change is 98% off. This missed our marks. Whether the dopants with which one lab found a high remanent polarisation (Y, La, Sr, Ba, Nd, Sm and Er) favour polar over monoclinic HfO2, at 6.25%, more than those with a low one (Al, Ga, In, Mg, Co and Ni): 42 of 42 pairs go the right way. This met our marks. The order within either group wasn't tested. Which way HfO2's phases move with more Y, Sr, Ba, Mg or Ce, against experiment: 5 of 6 go the right way. This met our marks. The wrong one is Mg's."], "members": [{"member": "Hf0.5Zr0.5O2", "r²SCAN+rVV10": 17.9, "r²SCAN": 21.3, "PBEsol": 20.2, "LDA": 8.5, "HSE06": 22.0}, {"member": "HfO2", "note": "Its own record lists a doubt. The cell that is listed as tetragonal is so only on average. It has distorted with the cell's own period, and only 43% of the Hf and Zr that could have eight bonds keep them. An undistorted tetragonal phase would lie higher.", "r²SCAN+rVV10": 36.6, "r²SCAN": 37.8, "PBEsol": 33.7, "LDA": 28.2, "HSE06": 35.2}, {"member": "ZrO2", "r²SCAN+rVV10": -0.3, "r²SCAN": 5.4, "PBEsol": 1.4, "LDA": -16.3, "HSE06": 6.6}], "agreement": {"margin": 2.0, "all methods": {"on_each_member's_sign": {"agree": 2, "disagree": 1}, "on_each_pair's_order": {"agree": 3, "disagree": 0}}, "r²SCAN against r²SCAN+rVV10": {"on_each_member's_sign": {"agree": 2, "disagree": 0, "too_close_to_tell": 1}, "on_each_pair's_order": {"agree": 3, "disagree": 0}, "mean_difference": 3.43, "mean_absolute_difference_as_percent_of_the_mean_size": 18.8, "mean_absolute_difference_in_changes_between_members_as_percent_of_their_mean_size": 12.2}, "PBEsol against r²SCAN+rVV10": {"on_each_member's_sign": {"agree": 2, "disagree": 0, "too_close_to_tell": 1}, "on_each_pair's_order": {"agree": 3, "disagree": 0}, "mean_difference": 0.367, "mean_absolute_difference_as_percent_of_the_mean_size": 12.6, "mean_absolute_difference_in_changes_between_members_as_percent_of_their_mean_size": 14.1}, "LDA against r²SCAN+rVV10": {"on_each_member's_sign": {"agree": 2, "disagree": 0, "too_close_to_tell": 1}, "on_each_pair's_order": {"agree": 3, "disagree": 0}, "mean_difference": -11.3, "mean_absolute_difference_as_percent_of_the_mean_size": 61.7, "mean_absolute_difference_in_changes_between_members_as_percent_of_their_mean_size": 20.6}, "HSE06 against r²SCAN+rVV10": {"on_each_member's_sign": {"agree": 2, "disagree": 0, "too_close_to_tell": 1}, "on_each_pair's_order": {"agree": 3, "disagree": 0}, "mean_difference": 3.2, "mean_absolute_difference_as_percent_of_the_mean_size": 22.6, "mean_absolute_difference_in_changes_between_members_as_percent_of_their_mean_size": 22.5}}}, {"quantity": "the polar phase's gap, in eV", "methods_and_checks": ["DFT, from structures that the learned potential PET-MAD proposed. Each semilocal functional has its own relaxations, and any other method is a single point on those of r²SCAN+rVV10. The gap counts a defect's level. The nearest checks against measurements follow. The HSE06 gap, against a film of Hf0.5Zr0.5O2: 6% too high on 1 value (mark 10%). This met our marks."], "members": [{"member": "Hf0.5Zr0.5O2", "r²SCAN+rVV10": 1.47, "r²SCAN": 1.52, "PBEsol": 1.21, "LDA": 1.13, "HSE06": 2.07}, {"member": "HfO2", "r²SCAN+rVV10": 1.52, "r²SCAN": 1.58, "PBEsol": 1.27, "LDA": 1.17, "HSE06": 2.13}, {"member": "ZrO2", "r²SCAN+rVV10": 1.36, "r²SCAN": 1.41, "PBEsol": 1.09, "LDA": 1.02, "HSE06": 1.95}], "agreement": {"margin": 0.03, "all methods": {"on_each_member's_sign": {"agree": 3, "disagree": 0}, "on_each_pair's_order": {"agree": 3, "disagree": 0}}, "r²SCAN against r²SCAN+rVV10": {"on_each_member's_sign": {"agree": 3, "disagree": 0}, "on_each_pair's_order": {"agree": 3, "disagree": 0}, "mean_difference": 0.0533, "mean_absolute_difference_as_percent_of_the_mean_size": 3.7, "mean_absolute_difference_in_changes_between_members_as_percent_of_their_mean_size": 6.3}, "PBEsol against r²SCAN+rVV10": {"on_each_member's_sign": {"agree": 3, "disagree": 0}, "on_each_pair's_order": {"agree": 3, "disagree": 0}, "mean_difference": -0.26, "mean_absolute_difference_as_percent_of_the_mean_size": 17.9, "mean_absolute_difference_in_changes_between_members_as_percent_of_their_mean_size": 12.5}, "LDA against r²SCAN+rVV10": {"on_each_member's_sign": {"agree": 3, "disagree": 0}, "on_each_pair's_order": {"agree": 3, "disagree": 0}, "mean_difference": -0.343, "mean_absolute_difference_as_percent_of_the_mean_size": 23.7, "mean_absolute_difference_in_changes_between_members_as_percent_of_their_mean_size": 6.3}, "HSE06 against r²SCAN+rVV10": {"on_each_member's_sign": {"agree": 3, "disagree": 0}, "on_each_pair's_order": {"agree": 3, "disagree": 0}, "mean_difference": 0.6, "mean_absolute_difference_as_percent_of_the_mean_size": 41.4, "mean_absolute_difference_in_changes_between_members_as_percent_of_their_mean_size": 12.5}}}, {"quantity": "the barrier to uniform reversal by the tetragonal structure, in meV per formula unit", "methods_and_checks": ["DFT, from structures that the learned potential PET-MAD proposed. Each semilocal functional has its own relaxations, and any other method is a single point on those of r²SCAN+rVV10. A barrier is its top over the starting state, so it leaves out the larger climb from any lower structure on the way. Barriers have no measured values. The nearest checks against measurements follow, for r²SCAN+rVV10. The steepest slope of a uniform reversal's energy against its polarisation, on the route where it's least, against the coercive fields along c of (111) HfO2 films with Ce, Y or Zr: 7.7 times as large on 5 values (mark 50%). This missed our marks. Films switch by nuclei and moving walls."], "members": [{"member": "Hf0.5Zr0.5O2", "r²SCAN+rVV10": 45.7, "r²SCAN": 48.0, "PBEsol": 45.2, "LDA": 43.1, "HSE06": 44.0}, {"member": "HfO2", "r²SCAN+rVV10": 64.5, "r²SCAN": 64.9, "PBEsol": 62.2, "LDA": 60.2, "HSE06": 60.4}, {"member": "ZrO2", "note": "Its own record lists a doubt. The free path reaches the same state as the route by the tetragonal structure over a lower top whose rows are also in step, so that band's barrier may be only an upper bound. The rest of the free path needn't be uniform, though.", "PBEsol": 31.4, "LDA": 28.2, "HSE06": 30.1}]}, {"quantity": "the barrier to uniform reversal across the cation planes, in meV per formula unit", "methods_and_checks": ["DFT, from structures that the learned potential PET-MAD proposed. Each semilocal functional has its own relaxations, and any other method is a single point on those of r²SCAN+rVV10. A barrier is its top over the starting state, so it leaves out the larger climb from any lower structure on the way. Barriers have no measured values. The nearest checks against measurements follow, for r²SCAN+rVV10. The steepest slope of a uniform reversal's energy against its polarisation, on the route where it's least, against the coercive fields along c of (111) HfO2 films with Ce, Y or Zr: 7.7 times as large on 5 values (mark 50%). This missed our marks. Films switch by nuclei and moving walls."], "members": [{"member": "Hf0.5Zr0.5O2", "r²SCAN+rVV10": 145.7, "r²SCAN": 160.3, "PBEsol": 144.9, "LDA": 137.0, "HSE06": 180.2}, {"member": "HfO2", "r²SCAN+rVV10": 163.8, "r²SCAN": 178.6, "PBEsol": 161.4, "LDA": 154.0, "HSE06": 196.0}, {"member": "ZrO2", "r²SCAN+rVV10": 126.6, "r²SCAN": 141.2, "PBEsol": 127.6, "LDA": 119.1, "HSE06": 163.3}], "agreement": {"margin": 2.0, "all methods": {"on_each_member's_sign": {"agree": 3, "disagree": 0}, "on_each_pair's_order": {"agree": 3, "disagree": 0}}, "r²SCAN against r²SCAN+rVV10": {"on_each_member's_sign": {"agree": 3, "disagree": 0}, "on_each_pair's_order": {"agree": 3, "disagree": 0}, "mean_difference": 14.7, "mean_absolute_difference_as_percent_of_the_mean_size": 10.1, "mean_absolute_difference_in_changes_between_members_as_percent_of_their_mean_size": 0.5}, "PBEsol against r²SCAN+rVV10": {"on_each_member's_sign": {"agree": 3, "disagree": 0}, "on_each_pair's_order": {"agree": 3, "disagree": 0}, "mean_difference": -0.733, "mean_absolute_difference_as_percent_of_the_mean_size": 1.0, "mean_absolute_difference_in_changes_between_members_as_percent_of_their_mean_size": 9.1}, "LDA against r²SCAN+rVV10": {"on_each_member's_sign": {"agree": 3, "disagree": 0}, "on_each_pair's_order": {"agree": 3, "disagree": 0}, "mean_difference": -8.67, "mean_absolute_difference_as_percent_of_the_mean_size": 6.0, "mean_absolute_difference_in_changes_between_members_as_percent_of_their_mean_size": 6.2}, "HSE06 against r²SCAN+rVV10": {"on_each_member's_sign": {"agree": 3, "disagree": 0}, "on_each_pair's_order": {"agree": 3, "disagree": 0}, "mean_difference": 34.5, "mean_absolute_difference_as_percent_of_the_mean_size": 23.7, "mean_absolute_difference_in_changes_between_members_as_percent_of_their_mean_size": 12.1}}}, {"quantity": "the barrier on the lowest free path found, in meV per formula unit", "methods_and_checks": ["DFT, from structures that the learned potential PET-MAD proposed. Each semilocal functional has its own relaxations, and any other method is a single point on those of r²SCAN+rVV10. A barrier is its top over the starting state, so it leaves out the larger climb from any lower structure on the way. On a free path the rows of atoms needn't reverse in step, so its barrier depends on the cell's size. The main method is r²SCAN+rVV10. The other methods have only the saddle that is highest in the main one. Barriers have no measured values. The nearest checks against measurements follow, for r²SCAN+rVV10. The steepest slope of a uniform reversal's energy against its polarisation, on the route where it's least, against the coercive fields along c of (111) HfO2 films with Ce, Y or Zr: 7.7 times as large on 5 values (mark 50%). This missed our marks. Films switch by nuclei and moving walls."], "members": [{"member": "Hf0.5Zr0.5O2", "note": "Its rows are in step at its top. Its own record lists a doubt. In PBEsol and LDA no saddle was found near the free path's top, so it has no value there. ", "r²SCAN+rVV10": 43.8, "r²SCAN": 43.5, "HSE06": 42.0}, {"member": "HfO2", "note": "No value, for a reason that its own record gives."}, {"member": "ZrO2", "note": "Its rows are in step at its top. Its own record lists a doubt. r²SCAN+rVV10 found no saddle near the free path's top, which was only relaxed across PET-MAD's path, and wasn't relaxed in other functionals.", "r²SCAN+rVV10": 27.3, "HSE06": 29.1}], "agreement": {"margin": 2.0, "all methods": {"on_each_member's_sign": {"agree": 2, "disagree": 0}, "on_each_pair's_order": {"agree": 1, "disagree": 0}}, "HSE06 against r²SCAN+rVV10": {"on_each_member's_sign": {"agree": 2, "disagree": 0}, "on_each_pair's_order": {"agree": 1, "disagree": 0}, "mean_difference": 0.0, "mean_absolute_difference_as_percent_of_the_mean_size": 5.1, "mean_absolute_difference_in_changes_between_members_as_percent_of_their_mean_size": 21.8}}}, {"quantity": "the polarisation that reverses by the tetragonal structure, in μC/cm²", "methods_and_checks": ["DFT, from structures that the learned potential PET-MAD proposed. Each semilocal functional has its own relaxations, and any other method is a single point on those of r²SCAN+rVV10. The nearest checks against measurements follow, for r²SCAN+rVV10. The polarisation by the tetragonal route, against spontaneous ones inferred from Y-doped HfO2 films: 12% off on 3 values (mark 20%). This met our marks. That polarisation, against √3 times the remanent one of (111) HfO2 films with Ce, Y or Zr: 2.1 times as large on 5 values (mark 20%); the changes are 46% off; 2 of 2 go the right way. This missed our marks. A remanent value counts only the part of a film that is polar and switches."], "members": [{"member": "Hf0.5Zr0.5O2", "r²SCAN+rVV10": 49.6, "r²SCAN": 47.8, "PBEsol": 50.6, "LDA": 52.7}, {"member": "HfO2", "r²SCAN+rVV10": 49.9, "r²SCAN": 48.1, "PBEsol": 50.6, "LDA": 53.0}, {"member": "ZrO2", "r²SCAN+rVV10": 48.9, "r²SCAN": 47.0, "PBEsol": 50.2, "LDA": 52.0}], "agreement": {"margin": 0.3, "all methods": {"on_each_member's_sign": {"agree": 3, "disagree": 0}, "on_each_pair's_order": {"agree": 2, "disagree": 0, "too_close_to_tell": 1}}, "r²SCAN against r²SCAN+rVV10": {"on_each_member's_sign": {"agree": 3, "disagree": 0}, "on_each_pair's_order": {"agree": 2, "disagree": 0, "too_close_to_tell": 1}, "mean_difference": -1.83, "mean_absolute_difference_as_percent_of_the_mean_size": 3.7, "mean_absolute_difference_in_changes_between_members_as_percent_of_their_mean_size": 10.0}, "PBEsol against r²SCAN+rVV10": {"on_each_member's_sign": {"agree": 3, "disagree": 0}, "on_each_pair's_order": {"agree": 2, "disagree": 0, "too_close_to_tell": 1}, "mean_difference": 1.0, "mean_absolute_difference_as_percent_of_the_mean_size": 2.0, "mean_absolute_difference_in_changes_between_members_as_percent_of_their_mean_size": 60.0}, "LDA against r²SCAN+rVV10": {"on_each_member's_sign": {"agree": 3, "disagree": 0}, "on_each_pair's_order": {"agree": 2, "disagree": 0, "too_close_to_tell": 1}, "mean_difference": 3.1, "mean_absolute_difference_as_percent_of_the_mean_size": 6.3, "mean_absolute_difference_in_changes_between_members_as_percent_of_their_mean_size": 0.0}}}, {"quantity": "the polarisation that reverses across the cation planes, in μC/cm²", "methods_and_checks": ["DFT, from structures that the learned potential PET-MAD proposed. Each semilocal functional has its own relaxations, and any other method is a single point on those of r²SCAN+rVV10. The nearest checks against measurements follow, for r²SCAN+rVV10. The polarisation by the tetragonal route, against spontaneous ones inferred from Y-doped HfO2 films: 12% off on 3 values (mark 20%). This met our marks. That polarisation, against √3 times the remanent one of (111) HfO2 films with Ce, Y or Zr: 2.1 times as large on 5 values (mark 20%); the changes are 46% off; 2 of 2 go the right way. This missed our marks. A remanent value counts only the part of a film that is polar and switches."], "members": [{"member": "Hf0.5Zr0.5O2", "r²SCAN+rVV10": 66.5, "r²SCAN": 67.8, "PBEsol": 66.1, "LDA": 65.9}, {"member": "HfO2", "r²SCAN+rVV10": 67.3, "r²SCAN": 68.6, "PBEsol": 66.9, "LDA": 66.5}, {"member": "ZrO2", "r²SCAN+rVV10": 66.2, "r²SCAN": 67.5, "PBEsol": 65.8, "LDA": 65.6}], "agreement": {"margin": 0.3, "all methods": {"on_each_member's_sign": {"agree": 3, "disagree": 0}, "on_each_pair's_order": {"agree": 2, "disagree": 0, "too_close_to_tell": 1}}, "r²SCAN against r²SCAN+rVV10": {"on_each_member's_sign": {"agree": 3, "disagree": 0}, "on_each_pair's_order": {"agree": 2, "disagree": 0, "too_close_to_tell": 1}, "mean_difference": 1.3, "mean_absolute_difference_as_percent_of_the_mean_size": 1.9, "mean_absolute_difference_in_changes_between_members_as_percent_of_their_mean_size": 0.0}, "PBEsol against r²SCAN+rVV10": {"on_each_member's_sign": {"agree": 3, "disagree": 0}, "on_each_pair's_order": {"agree": 2, "disagree": 0, "too_close_to_tell": 1}, "mean_difference": -0.4, "mean_absolute_difference_as_percent_of_the_mean_size": 0.6, "mean_absolute_difference_in_changes_between_members_as_percent_of_their_mean_size": 0.0}, "LDA against r²SCAN+rVV10": {"on_each_member's_sign": {"agree": 3, "disagree": 0}, "on_each_pair's_order": {"agree": 2, "disagree": 0, "too_close_to_tell": 1}, "mean_difference": -0.667, "mean_absolute_difference_as_percent_of_the_mean_size": 1.0, "mean_absolute_difference_in_changes_between_members_as_percent_of_their_mean_size": 18.2}}}]}